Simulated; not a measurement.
{"formula": "CsZn2HP2O8", "space_group": "Cmce", "property": "Bader charges", "method": {"name": "r²SCAN, with Bader's analysis of the density", "program": "our DFT code", "known_error": "In our tests on over 100 crystals, our DFT code's and VASP's mean charges of an element differed by 0.01 e in the median, and by about 0.3 e at most, in perchlorates, where our DFT code's match a calculation with all the electrons."}, "notes": ["A Bader charge is not an oxidation state: in a salt it's usually smaller, and in an alloy it also counts how the atoms share the space.", "Our own script averages the atoms' charges, and gives any maximum of the density on a bond between two like atoms of a non-metal or metalloid to those atoms.", "The remaining notes are on the crystal's structure and ground state.", "The gap in r²SCAN is typically 20 to 30% too narrow, by our tests."], "values": {"mean_charges_e": {"Cs": 0.93, "Zn": 1.41, "H": 0.66, "P": 3.87, "O": -1.52}, "mean_basin_volumes_Å3": {"Cs": 38.2, "Zn": 10.6, "H": 1.1, "P": 2.9, "O": 17.2}}, "structure": {"cell": {"a": 6.572, "b": 15.94, "c": 7.806}, "sites": [["Cs", "4a", 0, 0, 0], ["Zn", "8e", 0.25, 0.2325, 0.25], ["H", "4b", 0.5, 0, 0], ["P", "8f", 0, 0.1426, 0.5416], ["O", "8f", 0, 0.0522, 0.611], ["O", "8f", 0, 0.203, 0.7016], ["O", "16g", 0.1946, 0.1585, 0.4397]], "relaxed_in": "r²SCAN", "starting_structure": "a calculated one from the Materials Project"}, "ground_state": {"method": "r²SCAN", "program": "our DFT code", "energy_above_hull_meV_per_atom": 0, "magnetic_order": "none"}, "run_times": {"this_property": ["Our DFT code, r²SCAN single point with Bader charges (28 atoms, 96 k-points): 17 s on 16 vCPUs (AMD EPYC)."]}}